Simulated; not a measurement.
{"formula": "CaAg4As2", "space_group": "R-3m", "property": "relaxed structure and formation energy", "method": {"name": "r²SCAN", "program": "dft", "known_error": "On compounds other than oxides and halides in our tests, it missed measured formation enthalpies by 0.06 eV per atom and volumes by 1.6% on average. Its competing phases and elements may have used any of our builds. Put on one zero, their energies agreed within 0.13 meV per atom in nine of ten, but about one magnetic run in fifty ended in another state."}, "notes": ["A learned potential took the relaxation's first steps, and DFT finished it. No distortion of lower symmetry was looked for, except any that an order of spins or orbitals brings, so the crystal may be unstable against one.", "The hull is built from a list of measured and predicted phases of these elements, in the same method. Most of those were relaxed by a learned potential and then loosely by DFT, which in a few left the potential's cell as it was.", "In our tests the cohesive energies of 22 transition metals missed by 0.4 eV per atom on average, and a compound carries its elements' errors in proportion.", "The states at the Fermi level are averaged over about 0.1 eV.", "A label such as Ag1 counts that element's sites, in the structure's order.", "The formation energy is relative to fcc Ca, fcc Ag and black As (not its usual form).", "Our list of phases has no other structure of this formula, so none was compared."], "values": {"formation_energy_eV_per_atom": -0.351, "energy_above_hull_meV_per_atom": 36, "cohesive_energy_eV_per_atom": 3.11, "band_gap_eV": 0.0, "states_at_fermi_level_per_eV_per_atom": 0.09, "unenhanced_sommerfeld_coefficient_mJ_per_K2_per_mol_of_atoms": 0.21, "density_g_per_cm3": 7.42, "volume_Å3_per_atom": 19.88, "magnetic_order": "none", "dimensions_of_bonding": 3, "is_polar": false, "nearest_neighbours_Å": {"Ag–As": 2.67, "Ca–As": 3.12}, "neighbours": {"Ca": "6 As at 3.12 Å and 8 Ag (2 at 3.40 and 6 at 3.42 Å) [CaAs₆ octahedron, angles 86 to 94°]", "Ag1": "4 As (1 at 2.70 and 3 at 3.13 Å), 6 Ag (3 at 2.80 and 3 at 2.88 Å) and 1 Ca at 3.40 Å", "Ag2": "3 As at 2.67 Å, 7 Ag (3 at 2.88, 1 at 3.39 and 3 at 3.41 Å) and 3 Ca at 3.42 Å", "As": "7 Ag (3 at 2.67, 1 at 2.70 and 3 at 3.13 Å) and 3 Ca at 3.12 Å"}, "lowest_mixture_of_other_formulas": [{"formula": "CaAgAs", "space_group": "P-62m", "share_of_atoms": 0.429, "formation_energy_eV_per_atom": -0.902, "structure_is_from": "the Materials Project"}, {"formula": "Ag", "share_of_atoms": 0.429}, {"formula": "As", "share_of_atoms": 0.143}], "energy_above_that_mixture_meV_per_atom": 36}, "structure": {"cell": {"a": 4.542, "c": 23.365}, "sites": [["Ca", "3a", 0, 0, 0], ["Ag", "6c", 0, 0, 0.1456], ["Ag", "6c", 0, 0, 0.4275], ["As", "6c", 0, 0, 0.2613]], "relaxed_in": "r²SCAN", "before_relaxation": {"source": "a guess, made by putting other elements into another crystal's structure, and relaxing or resizing it with learned potentials", "space_group": "R-3m", "cell": {"a": 4.551, "c": 23.32}, "sites": [["Ca", "3a", 0, 0, 0], ["Ag", "6c", 0, 0, 0.1449], ["Ag", "6c", 0, 0, 0.4279], ["As", "6c", 0, 0, 0.2607]]}}, "notes_on_the_results": {"notes": ["Through its 6 As, Ca shares faces with 2 Ag, edges with 6 Ca and 6 Ag, and corners with 24 Ag. Through its 4 As, Ag1 shares a face with 1 Ca, edges with 6 Ag, and corners with 9 Ca and 12 Ag (Ag–As–Ag 79 to 136°). Through its 3 As, Ag2 shares edges with 3 Ca and 3 Ag, and corners with 3 Ca and 12 Ag (Ag–As–Ag 79 to 136°).", "The relaxed crystal is itself among the listed phases, one built by analogy with a form of CaCu₄As₂.", "No lower state came from starting with parallel spins.", "It has no gap, as the valence and conduction bands overlap, by at least 0.41 eV."]}, "run_times": {"relaxation_and_ground_state": ["The learned potential PET-MAD, first guess at the structure, which DFT may not use (7 atoms): 17 s on 4 vCPUs (Intel Xeon).", "r²SCAN single point, 5 runs (7 atoms): from 7 s (256 k-points, light settings) to 14 s (784 k-points) on 4 vCPUs (AMD EPYC), summing to 51 s.", "r²SCAN relaxation (7 atoms, 256 k-points, 5 steps): 15 s on 4 vCPUs (AMD EPYC).", "r²SCAN single point with band energies, 2 runs (7 atoms, 392 k-points): 11 s (bands at 17 k-points) and 22 s (bands at 180 k-points) on 4 vCPUs (AMD EPYC).", "r²SCAN single point with band energies (7 atoms, 392 k-points, bands at 610 k-points): 12 s on 16 vCPUs (AMD EPYC).", "Together these used 11 vCPU-minutes."]}}